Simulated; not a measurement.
{"title": "Diffusion of Cd through WC, by W vacancies", "series": ["Cd in conducting carbides, on a metal's site", "Guests in WC, on the W site"], "method": "Plane-wave PAW DFT in our DFT code, in a neutral periodic cell of the ideal crystal, of fixed size, at 0 K, with no zero-point energy or spin–orbit coupling. The learned potential PET-OMat-S 1.0 proposed starting structures, and gives none of the values. r²SCAN relaxed them with quicker settings: a 2×2×2 k-mesh, a smearing of 0.2 eV, coarser grids, larger cores for a host's late metals, and plane waves that fade out around 390 eV. r²SCAN's energies are single points at those structures, on a 6×6×6 mesh (interpolated from a coarser one) with that cutoff at 390 eV and a search for lower electronic and magnetic states, and are extrapolated from a smearing of 0.1 eV to none. PBEsol, RPBE and optB86b-vdW gave single points on the coarse mesh, with spin only where r²SCAN has moments and with those structures stretched to each one's own lattice, and take r²SCAN's correction for the mesh.", "search": "The potential found 20 forms and tried 119 paths between them. r²SCAN then made 25 relaxations, screened the saddles that could matter by single points, and made 14 climbing-image elastic bands, from bent starts. No saddle's vibrations were calculated. The search allows one vacancy, within 5.2 Å of the guest, and at most one host atom on a wrong site, so it leaves out clusters of vacancies. This is diffusion through the perfect lattice, while in a real film grain boundaries are often much faster.", "definitions": "The migration barrier is the highest saddle of the lowest path found on which the guest can travel without end, over the defect's lowest form. The pair has to travel as a whole, so the vacancy must also get round the guest, or leave it and come back. A binding energy is positive where the two attract. The activation energies are the highest saddle over the lone guest on its site, with and without the cost of making the vacancy, and hold at low temperature while few guests are paired. But where a vacancy costs less than the binding energy, most guests on these sites are paired in equilibrium, so the one with equilibrium vacancies counts from the pair, and equals the migration barrier. Clusters aren't allowed for. A guest that prefers another sort of site has to pay that difference too. A removed host atom goes to a reservoir at either of two limits. Each is where the host meets that pure element (body-centred cubic W; diamond) or, if that comes first, where the other element's vacancies cost nothing. Each method has its own limits, which are named as in r²SCAN. These are outer bounds, which ignore antisites, the host's other compounds and any that the guest would form. A relaxation volume is by how much the defect would swell the crystal at a fixed shape (which the bulk modulus also assumes), and directions are on the conventional cell's three axes.", "known_errors": "Against measurements, the main method's activation energies with equilibrium vacancies, taken at a pure element's chemical potential or midway between the two and not at these records' narrower limits, were 51% off on average (2.25 eV, and at worst 101% too high, for Mo in MoSi₂) for 10 cases in TiC, ZrC, NbC, NiAl, MoSi₂, TiSi₂, CoSi₂ and TiN, and 9 were too high. That misses our mark for the values. The other functionals erred alike. The cell's size and the search's limits explain a part. The rest, which wasn't tested, is probably that real samples are off stoichiometry, and diffuse by clusters of defects or along boundaries. So diffusion in a real film may be many decades faster. The barrier wasn't checked apart from the other terms. In tests, a final mesh 1.6 times as dense moved 9 barriers by 0.01 eV on average (0.4% of their size, and 0.03 eV at most), and 21 vacancies' formation energies by 0.03 eV on average (1.4% of their size, and 0.13 eV at most). Cells of twice the size moved 14 barriers by 0.09 eV on average (3.0% of their size, and 0.39 eV at most), and 12 vacancies' formation energies by 0.07 eV on average (2.3% of their size, and 0.29 eV at most). VASP in our DFT code's place moved 7 barriers by 0.01 eV on average (0.3% of their size, and 0.02 eV at most), and 4 vacancies' formation energies by 0.01 eV on average (0.3% of their size, and 0.02 eV at most). The search can miss a lower path or form. Of 53 routes that a test searched again, twice as hard and with other potentials, 4 ended with a saddle or a resting form over 0.1 eV lower, and 2 with one that much higher, by up to 23% of the barrier. Binding energies are less sure in proportion. The denser mesh moved 7 of them by 0.03 eV on average (9% of their size, and 0.06 eV at most), and the larger cells moved 10 by 0.04 eV (10%, and 0.14 eV at most).", "host": {"name": "WC", "structure": "WC type", "space_group": "P-6m2 (187)", "r²SCAN lattice constants, Å": [2.913, 2.913, 2.836], "r²SCAN bulk modulus, GPa": 404, "supercell": "128 sites, at least 11.34 Å from their images", "formation energy, eV per atom": {"r²SCAN": -0.23, "PBEsol": -0.25, "RPBE": -0.2, "optB86b-vdW": -0.25}, "r²SCAN mean Bader charges, e": {"W": 1.49, "C": -1.49}, "r²SCAN chemical potentials, in eV from the pure elements'": {"W-rich": {"W": 0.0, "C": -0.46}, "C-rich": {"W": -0.46, "C": 0.0}}}, "values": {"migration barrier, eV": {"r²SCAN": 4.3, "PBEsol": 4.25, "RPBE": 4.2, "optB86b-vdW": 4.17}, "vacancy's formation energy, eV": {"against pure W": {"r²SCAN": 6.5, "PBEsol": 6.75, "RPBE": 6.06, "optB86b-vdW": 6.54}, "W-rich": {"r²SCAN": 6.5, "PBEsol": 6.75, "RPBE": 6.06, "optB86b-vdW": 6.54}, "C-rich": {"r²SCAN": 6.04, "PBEsol": 6.26, "RPBE": 5.66, "optB86b-vdW": 6.05}}, "activation energy with equilibrium vacancies, eV": {"W-rich": {"r²SCAN": 9.8, "PBEsol": 9.99, "RPBE": 9.24, "optB86b-vdW": 9.71}, "C-rich": {"r²SCAN": 9.34, "PBEsol": 9.5, "RPBE": 8.84, "optB86b-vdW": 9.22}}, "binding energy of the lowest pair, eV": {"r²SCAN": 1.0, "PBEsol": 1.01, "RPBE": 1.02, "optB86b-vdW": 1.0}, "activation energy at a fixed concentration of vacancies, eV": {"r²SCAN": 3.3, "PBEsol": 3.24, "RPBE": 3.18, "optB86b-vdW": 3.17}, "r²SCAN binding energy of a pair 5.05 Å apart, partly with the quicker settings, eV": 0.19, "the path's highest hop that moves the guest": {"in which": "the guest moves 2.76 Å", "its top over the lowest pair, eV": {"r²SCAN": 2.04, "PBEsol": 2.13, "RPBE": 2.01, "optB86b-vdW": 2.06}}, "directions": "That barrier is for travel within the (0 0 1) plane or any equivalent. A vacancy that goes further than 5.2 Å from the guest wasn't tried, and might open more directions at that barrier.", "migration barrier in all three dimensions (an upper bound), eV": {"r²SCAN": 4.42, "PBEsol": 4.44, "RPBE": 4.22, "optB86b-vdW": 4.32}, "agreement": "r²SCAN, PBEsol, RPBE and optB86b-vdW put the migration barrier from 4.17 to 4.30 eV, a spread of 3% of r²SCAN's value."}, "rates": {"about": "Each is log₁₀ of a rate in s⁻¹, as ν exp(−E/kT) with that functional's energy. ν is 6.8 THz, the frequency in a sine-shaped well of the limiting hop's r²SCAN height, length and mass. That leaves out the entropy and the number of equivalent hops, which can add two or more decades, and an error of 0.1 eV is 0.75 decades at 400 °C.", "one pair's passages over the highest saddle": {"100 °C": {"r²SCAN": -45.2, "PBEsol": -44.6, "RPBE": -43.9, "optB86b-vdW": -43.5}, "400 °C": {"r²SCAN": -19.4, "PBEsol": -19.0, "RPBE": -18.6, "optB86b-vdW": -18.4}, "800 °C": {"r²SCAN": -7.4, "PBEsol": -7.1, "RPBE": -6.9, "optB86b-vdW": -6.7}}}, "the lowest form, in r²SCAN": {"form": "The guest is on a site of W, 0.29 Å from its centre. Empty site: W (2.5 Å from the guest).", "guest's nearest atoms' distances, Å": {"C": [2.27, 2.27, 2.27, 2.53, 2.53, 2.53], "W": [2.94, 2.94, 2.95, 2.95, 2.95, 2.95]}, "guest's Bader charge, e": 0.71, "guest's Bader volume, Å³": 13.7, "guest's moment, μB": 0.0, "relaxation volume, Å³": 3.1, "atoms around the guest (x y z from it, Å)": "C 1.71 -0.99 1.12; C 0.00 1.98 1.12; C -1.71 -0.99 1.12; C 1.55 -0.90 -1.78; C 0.00 1.80 -1.78; C -1.56 -0.90 -1.78; W 1.48 -2.53 -0.29; W 2.93 -0.01 -0.29; W 1.45 2.55 -0.29; W -1.48 -2.53 -0.29; W -1.46 2.55 -0.29; W -2.93 -0.01 -0.29; W 0.00 0.00 -3.09"}, "the highest saddle, in r²SCAN": {"on a hop in which": "an atom of W moves 1.52 Å", "that atom's nearest atoms' distances, Å": {"C": [1.92, 2.07, 2.18, 2.38]}, "guest's nearest atoms' distances, Å": {"C": [2.17, 2.2, 2.37, 2.39, 2.4, 2.54], "W": [2.54, 2.7, 2.74, 2.79]}, "guest's Bader charge, e": 0.61, "guest's Bader volume, Å³": 11.8, "guest's moment, μB": 0.0, "relaxation volume, Å³": 3.2, "atoms around the guest (x y z from it, Å)": "C 1.37 -0.83 1.46; C 1.32 -0.82 -1.56; C -0.24 1.85 1.46; C -0.43 1.84 -1.47; C -1.79 -0.75 1.42; W -2.31 1.00 -0.28; C -1.88 -0.71 -1.55; W 2.70 0.10 -0.06; W 1.22 -2.45 -0.06; W -0.28 0.12 2.77; W 1.10 2.63 -0.04; W -0.31 0.12 -2.87; W -1.77 -2.35 -0.05; C 2.62 1.80 1.35; C 2.59 1.80 -1.46"}, "path": {"about": "Energies here are r²SCAN's with the quicker settings, over form A, which is the lowest with the final ones. These hops can be repeated without end, and each round advances the guest by 2.52 Å along [1 -1 0] on average.", "forms": {"A": {"energy, eV": 0.0, "form": "The guest is on a site of W, 0.29 Å from its centre. Empty site: W (2.5 Å from the guest)."}, "B": {"energy, eV": 0.28, "form": "The guest is on a site of W, 0.08 Å from its centre. Empty site: W (2.8 Å from the guest)."}, "C": {"energy, eV": 4.27, "form": "The guest is on a site of W, 0.35 Å from its centre. Empty or shared sites: W (3.2 Å from the guest), W (3.2 Å from the guest). An atom of W (2.5 Å from the guest) lies off the sites, 1.91 Å from an atom of C."}}, "hops": [{"from": "B", "to": "C", "in which": "an atom of W moves 1.52 Å", "top, eV": 4.29}, {"from": "C", "to": "B", "in which": "an atom of W moves 1.52 Å", "top, eV": 4.29}, {"from": "B", "to": "B", "in which": "an atom of W moves 2.8 Å", "top, eV": 3.56}, {"from": "B", "to": "B", "in which": "the guest moves 2.76 Å", "top, eV": 2.05}]}, "run_times": ["r²SCAN relaxation of the perfect supercell, in our DFT code (128 atoms): 47 s on 16 vCPUs (AMD EPYC).", "r²SCAN single points at the full cutoff, on the fine mesh with a search for lower electronic states, and on the coarse mesh, in our DFT code, 2 runs (127 to 128 atoms): 577 to 744 s each on 16 vCPUs (AMD EPYC).", "single points in PBEsol, RPBE, optB86b-vdW, in our DFT code, 2 runs (127 to 128 atoms): 96 to 97 s each on 8 vCPUs (AMD EPYC).", "relaxations of a reference crystal or molecule in each functional, in our DFT code, 8 runs (1 to 8 atoms): 4 to 20 s each on 8 vCPUs (AMD EPYC, AMD EPYC 9755, Intel Xeon 6975P-C).", "a search for forms and paths with the learned potential PET-OMat-S 1.0, which only proposes structures (127 atoms): 1,786 s on 8 vCPUs (AMD EPYC).", "a stretch of the search for the lowest path, which is many r²SCAN relaxations and elastic bands, in our DFT code (127 atoms): 317 s on one H100.", "r²SCAN single points at the full cutoff, on the fine mesh with a search for lower electronic states, and on the coarse mesh, in our DFT code, 5 runs (127 to 128 atoms): 26 to 31 s each on one H100.", "single points in PBEsol, RPBE, optB86b-vdW, in our DFT code, 2 runs (127 to 128 atoms): 9 to 33 s each on one H100.", "a search for single sites' forms with the learned potential PET-OMat-S 1.0, which only proposes structures, 2 runs (127 to 128 atoms): 61 to 351 s each on 4 vCPUs (AMD EPYC).", "r²SCAN relaxations of one site, in our DFT code, 2 runs (127 to 128 atoms): 47 to 94 s each on 8 vCPUs (AMD EPYC, AMD EPYC 9755)."]}